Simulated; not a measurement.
{"formula": "Eu(ClO4)3", "space_group": "P6_3/m", "property": "lattice thermal conductivity", "of": {"temperature_K": 300}, "method": {"name": "harmonic phonons by finite displacements in r²SCAN", "program": "The DFT code for the forces and phonopy 4.13 for the interpolation, with our own scripts for the force constants and sums"}, "notes": ["Its magnetic state has less symmetry than its space group, as has any distortion that comes with it, which can split modes, and where it makes two kinds of one named point, the softer is listed.", "Wavevectors q are in the reciprocal axes of the conventional cell.", "The remaining notes are on the crystal's structure and ground state.", "r²SCAN puts Eu's filled 4f levels too high, which narrows the gap of a compound of divalent Eu or closes it, and its volume can be 5% too small. It also binds trivalent Eu too weakly, by about 0.6 eV for each Eu atom beyond its usual error, in our test against measurement.", "Beside the open 4f shell of trivalent Ce, Eu or Yb, the gap in r²SCAN usually opens at the 4f levels, and was 4 to 8 times too narrow in our tests on five oxides.", "r²SCAN can choose the wrong magnetic order, or give one to a crystal that really has none."], "caution": "Some of these results are doubtful; see the notes after them.", "structure": {"cell": {"a": 9.317, "c": 5.79}, "sites": [["Eu", "2c", "1/3", "2/3", 0.25], ["Cl", "6h", 0.3876, 0.0945, 0.25], ["O", "6h", 0.0241, 0.4696, 0.25], ["O", "6h", 0.2134, 0.0176, 0.25], ["O", "12i", 0.2007, 0.7451, 0.5476]], "relaxed_in": "r²SCAN", "starting_structure": "a measured one from the Crystallography Open Database"}, "values": {"conductivity_W_per_m_K": null}, "ground_state": {"method": "r²SCAN", "program": "dft", "energy_above_hull_meV_per_atom": 124, "magnetic_order": "ferromagnetic", "kind_of_order_is_decided_in_this_method": false}, "notes_on_the_results": {"notes": ["No conductivity was calculated, since the Boltzmann equation needs every phonon to be real.", "Harmonic force constants are symmetric, but those from this crystal's frozen waves depart from that by up to 4.4 eV/Å², where under 0.01 is usual. So the waves' forces are unsound, perhaps because the electrons didn't keep one state as the atoms moved, and they don't show whether the crystal would distort. None of the spectrum's numbers counts as a value.", "With so small a gap the electrons are smeared by 0.15 eV, as a metal's are, which can put some of them across it.", "There are imaginary modes at 12 of the 12 wavevectors that were calculated. The lowest calculated mode is 291i cm⁻¹ at q = (1/2, 0, 1/4). It has 71% of its kinetic energy on O, 18% on Eu and 11% on Cl. O moves furthest.", "The remaining notes are on the crystal's structure and ground state.", "Learned potentials relaxed some other structures of this formula and put them higher, and DFT didn't calculate them, so one may still be lower.", "Its Eu has a moment of about 6 μB, which marks it as trivalent, or nearly so. The real trivalent ion has no moment in its ground state, since its orbital moment, which is left out here, cancels its spin. r²SCAN also puts its one empty majority-spin 4f level at or just above the Fermi level, which closes any real gap or makes it far too narrow.", "The magnetic order is undecided, since the lowest states are too close to rank with confidence.", "A distortion to a lower symmetry shifts atoms by up to 0.02 Å, which is averaged out in the structure that is given."], "on_the_method": {"known_error": "This calculation's forces are unsound, so the errors that the method had in our tests don't apply to it."}}, "run_times": {"this_property": ["r²SCAN single point, 413 runs (spin-polarised): from 40 s (32 atoms, 96 k-points) to 7.3 min (128 atoms, 24 k-points) on 16 vCPUs, summing to 23 h.", "phonopy, phonon spectrum and thermal properties from given force constants (32 atoms): 3 s on 4 vCPUs (AMD EPYC).", "phonopy, phonon density of states from given force constants (32 atoms): 2 s on 4 vCPUs (AMD EPYC).", "Together these used 367 vCPU-hours."]}}